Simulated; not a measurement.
{"formula": "KTl2AsI6", "space_group": "R3", "property": "electric field gradients and quadrupole couplings", "method": {"name": "r²SCAN+rVV10", "program": "dft", "known_error": "In our tests on 74 crystals, 83 quadrupole couplings of various elements lay typically 10% from the measured ones, and within 25% four times in five, though small ones can be far off."}, "notes": ["The gradients are for atoms at rest. Vzz is the tensor's principal value of largest size. A coupling is the size of eQVzz/h, for the isotope's tabulated quadrupole moment Q (Stone, IAEA, INDC(NDS)-0833, 2021). A site's number counts its element's sites in the structure's order.", "Spin–orbit coupling is left out, which can move the gradients at and beside Tl and I. In our tests it moved some heavy elements' by next to nothing, and Bi's in Bi₂Se₃ by over half.", "We haven't compared a gradient at Tl1 and Tl2 with measurement, so the known error doesn't cover it.", "The remaining notes are on the crystal's structure and ground state.", "Without spin–orbit coupling, the gap in r²SCAN+rVV10 of a halide of Tl or Pb is typically about 10% too narrow.", "With spin–orbit coupling a gap in r²SCAN+rVV10 is usually too narrow, so it needn't be nearer the real one than the gap without."], "caution": "The crystal's structure or ground state is in some doubt; see the notes after the results.", "structure": {"cell": {"a": 8.594, "c": 19.618}, "sites": [["K", "3a", 0, 0, 0], ["Tl", "3a", 0, 0, 0.212], ["Tl", "3a", 0, 0, 0.7346], ["As", "3a", 0, 0, 0.5122], ["I", "9b", 0.021, 0.743, 0.5988], ["I", "9b", 0.0829, 0.3678, 0.0967]], "relaxed_in": "r²SCAN+rVV10", "starting_structure": "a calculated one from the Alexandria database"}, "values": {"sites": {"K": {"Vzz_1e21_V_per_m2": 0.9, "asymmetry": 0.0, "isotope": "39K", "quadrupole_coupling_size_MHz": 1.32, "highest_NQR_line_MHz": 0.658}, "Tl1": {"Vzz_1e21_V_per_m2": 6.33, "asymmetry": 0.0}, "Tl2": {"Vzz_1e21_V_per_m2": 4.33, "asymmetry": 0.0}, "As": {"Vzz_1e21_V_per_m2": -0.37, "asymmetry": 0.0, "isotope": "75As", "quadrupole_coupling_size_MHz": 2.76, "highest_NQR_line_MHz": 1.38}, "I1": {"Vzz_1e21_V_per_m2": 42.9, "asymmetry": 0.26, "Vzz_axis": "towards a neighbouring As", "isotope": "127I", "quadrupole_coupling_size_MHz": 713, "highest_NQR_line_MHz": 211}, "I2": {"Vzz_1e21_V_per_m2": 43.9, "asymmetry": 0.14, "Vzz_axis": "towards a neighbouring As", "isotope": "127I", "quadrupole_coupling_size_MHz": 730, "highest_NQR_line_MHz": 218}}}, "ground_state": {"method": "r²SCAN+rVV10", "program": "dft", "energy_above_hull_meV_per_atom": 72, "magnetic_order": "none"}, "notes_on_the_results": {"notes": ["By Löwdin's projections, I1's p orbital along the axis of Vzz holds 1.56 electrons, and the two across it 1.86 each on average; I2's p orbital along the axis of Vzz holds 1.56 electrons, and the two across it 1.87 each on average. These counts move charge from anions to cations, so they compare only between sites with like neighbours, and to about 0.03 electron. In our tests such counts followed large changes of a gradient, but not always those of about 10%.", "The remaining notes are on the crystal's structure and ground state.", "The crystal's relaxation moved far from the starting structure."]}, "run_times": {"this_property": ["r²SCAN+rVV10 single point with electric field gradients (10 atoms, 98 k-points): 38 s on 4 vCPUs (Intel Xeon).", "r²SCAN+rVV10 single point (10 atoms, 98 k-points): 63 s on 4 vCPUs (Intel Xeon).", "Together these used 6.7 vCPU-minutes."]}}